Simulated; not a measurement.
{"formula": "RbTlB2Cl8", "space_group": "P-3", "property": "band gap", "method": {"name": "HSE06, without phonons or spin–orbit coupling, but for the values that name the coupling", "program": "dft", "known_error": "In our tests on ten halides of Tl or Pb, HSE06 without spin–orbit coupling missed the measured gap by 0.3 eV on average, either way."}, "notes": ["HSE06's band edges were sought on its k-mesh, at points where the ground state's bands lie at or near their edges, and where its own levels pointed to a narrower gap. So a place that symmetry doesn't fix is usually taken from those bands, and is only rough.", "The change that spin–orbit coupling makes to the gap is from HSE06 made self-consistent with it.", "In our tests on five halides of Tl or Pb, HSE06's gap with the coupling was 0.4 to 1.0 eV narrower than the measured one.", "Coordinates of k are in the reciprocal axes of the conventional cell."], "structure": {"cell": {"a": 6.048, "c": 10.085}, "sites": [["Rb", "1a", 0, 0, 0], ["Tl", "1b", 0, 0, 0.5], ["B", "2d", "1/3", "2/3", 0.2912], ["Cl", "2d", "1/3", "2/3", 0.4744], ["Cl", "6g", 0.0298, 0.3905, 0.2307]], "relaxed_in": "r²SCAN+rVV10", "starting_structure": "a calculated one from the Alexandria database"}, "values": {"band_gap_eV": 6.24, "gap_type": "indirect", "valence_top_at": "near k = (0.06, 0.28, 0.19)", "conduction_bottom_at": "A", "least_direct_gap_eV": 6.43, "least_direct_gap_at": "A", "band_gap_with_spin_orbit_eV": 5.73, "least_direct_gap_with_spin_orbit_eV": 5.81}, "ground_state": {"method": "r²SCAN+rVV10", "program": "dft", "energy_above_hull_meV_per_atom": 24, "band_gap_eV": 5.47, "band_gap_with_spin_orbit_eV": 4.91, "magnetic_order": "none"}, "run_times": {"this_property": ["HSE06 single point with band energies, 2 runs (12 atoms, 18 k-points): 14 s (bands at 4 k-points) and 17 s (bands at 2 k-points) on 16 vCPUs.", "HSE06+SOC single point with band energies (12 atoms, 18 k-points, bands at 2 k-points): 2.6 min on 16 vCPUs (Intel Xeon).", "Together these used 50 vCPU-minutes."]}}